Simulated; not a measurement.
{"formula": "La2MgTe4", "space_group": "I-42d", "property": "electronic permittivity and Born charges", "method": {"name": "HSE06 perturbation theory, with the ions held, on the structure from r²SCAN+rVV10", "program": "dft", "known_error": "In our tests of HSE06 on 19 crystals without moments, the electronic permittivity was typically 2% from the measured one, and at worst 35% too low."}, "notes": ["The indices and the reflectance, at normal incidence, hold well below the gap and above the vibrations, and the polarisability is by Clausius and Mossotti's relation. A single permittivity is a mean over directions, and the single index and the reflectance follow from the mean electronic permittivity. The principal indices are listed lowest first, and the birefringence is their spread.", "Tensors have x along a and y in the plane of a and b, and a Born tensor is that of the atom at its site's listed position, with a row for each direction of the field.", "The values leave out spin–orbit coupling.", "The remaining notes are on the crystal's structure and ground state.", "The gap in r²SCAN+rVV10 is typically 20 to 30% too narrow, by our tests.", "With spin–orbit coupling a gap in r²SCAN+rVV10 is usually too narrow, so it needn't be nearer the real one than the gap without."], "caution": "Some of these results are doubtful; see the notes after them.", "values": {"electronic_permittivity": 9.82, "refractive_index": 3.13, "principal_refractive_indices": [3.128, 3.136, 3.136], "birefringence": 0.008, "reflectance_below_the_gap": 0.266, "electronic_polarisability_Å3_per_formula_unit": 39.2, "electronic_permittivity_tensor": [[9.84, 0, 0], [0, 9.84, 0], [0, 0, 9.79]], "born_charges_e": [{"site": "Mg", "mean": 2.94, "tensor": [[3.0, -0.03, 0], [0.03, 3.0, 0], [0, 0, 2.82]]}, {"site": "La", "mean": 4.2, "tensor": [[4.15, 0, 0], [0, 4.43, 0.24], [0, 0.22, 4.01]]}, {"site": "Te", "mean": -2.84, "tensor": [[-3.16, 0.2, 0.23], [0.28, -2.64, 0.05], [0.46, 0.23, -2.71]]}]}, "structure": {"cell": {"a": 9.357, "c": 10.041}, "sites": [["Mg", "4a", 0, 0, 0], ["La", "8d", 0.379, 0.25, 0.125], ["Te", "16e", 0.0692, 0.1986, 0.3058]], "relaxed_in": "r²SCAN+rVV10", "starting_structure": "a guess, made by putting other elements into a known structure and scaling its cell"}, "ground_state": {"method": "r²SCAN+rVV10", "program": "dft", "energy_above_hull_meV_per_atom": 87, "magnetic_order": "none"}, "notes_on_the_results": {"notes": ["Where the gap without exact exchange is narrow or closed, as it is here, HSE06's electronic permittivity can be far off.", "The structure's stability wasn't tested in HSE06. In r²SCAN+rVV10 a vibration at Γ is imaginary, at 87i cm⁻¹."]}, "run_times": {"this_property": ["HSE06 single point (14 atoms, 3×3×3 k-mesh): 2.4 min on 16 vCPUs (Intel Xeon).", "HSE06 DFPT permittivity and Born charges with their ground state (14 atoms, 3×3×3 k-mesh, further k-points of its own for the field's response): 4.9 min on 32 vCPUs (Intel Xeon).", "Together these used 3.2 vCPU-hours."]}}